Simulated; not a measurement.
{"formula": "Hf2SnC", "space_group": "R3m", "property": "orbital make-up of the electronic states", "method": {"name": "r²SCAN, with Löwdin's projections of the states", "program": "our DFT code", "known_error": "In our tests on 61 crystals, our DFT code and VASP agreed within 0.05 eV on a centre and 1 point on a share nine times in ten, but another choice of orbitals often changes a share by 10 to 60% of itself, and typically moves a centre by 0.1 eV, or by 0.3 for an early metal's d and 0.7 for a metal's p."}, "notes": ["Our DFT code projects the states on free atoms' orbitals, made orthogonal by Löwdin's method, and our own script averages over energy, so counts and shares are approximate.", "A shell's centre is the mean energy of the middle 80% of its filled states, over all its element's atoms, and its marks are the means around their 10% and 90% points. Its count includes its share of the bonds, so a formally empty shell has one too.", "Energies are from the Fermi level, and states are counted down to −17 eV. A shell may have gaps between its marks, so its centre is a mean and needn't be a level. Weight in a distant band can pull a mark far out, and the centre too.", "Densities of states are of both spins, and are converged to about 5%, except beside narrow peaks and in dips. Those at the Fermi level are averaged over about 0.1 eV, so beside a steep edge they take in its tail.", "The rest of the states lies in shells that aren't named, such as most elements' outer s, or in no orbital, as between the atoms. Most metals' empty p shells aren't projected on, so their neighbours' counts and shares take in part of that weight.", "These states are calculated without spin–orbit coupling, which would split Hf 5d and Sn 5p."], "caution": "The crystal's structure or ground state is in some doubt; see the notes after the results.", "values": {"filled_shells": {"Hf 5d": {"electrons_per_atom": 3.0, "centre_eV": -3.14, "lower_mark_eV": null, "upper_mark_eV": -0.6}, "Sn 5s": {"electrons_per_atom": 1.4, "centre_eV": -7.75, "lower_mark_eV": -10.2, "upper_mark_eV": -3.5}, "Sn 5p": {"electrons_per_atom": 2.7, "centre_eV": -3.31, "lower_mark_eV": null, "upper_mark_eV": -1.3}, "C 2p": {"electrons_per_atom": 3.3, "centre_eV": -3.87, "lower_mark_eV": -5.5, "upper_mark_eV": -2.7}}, "states_at_the_fermi_level_per_eV_per_atom": 0.32, "mean_states_per_eV_per_atom_in_ranges_from_the_fermi_level": {"−1.5 to 0 eV": 0.33, "−0.3 to 0 eV": 0.33, "0 to 0.3 eV": 0.31, "0 to 1.5 eV": 0.39}, "shares_at_the_fermi_level_percent": {"Hf 5d": 72, "Sn 5p": 15, "C 2p": 4, "Sn 5s": 1, "the rest": 8}, "states_at_the_fermi_level_per_eV_per_atom_of_its_element": {"Hf 5d": 0.47, "Sn 5s": 0.019, "Sn 5p": 0.2, "C 2p": 0.05}}, "structure": {"cell": {"a": 3.318, "c": 21.847}, "sites": [["Hf", "3a", 0, 0, 0], ["Hf", "3a", 0, 0, 0.2206], ["Sn", "3a", 0, 0, 0.4429], ["C", "3a", 0, 0, 0.6113]], "relaxed_in": "r²SCAN", "starting_structure": "a calculated one from the Alexandria database"}, "ground_state": {"method": "r²SCAN", "program": "our DFT code", "energy_above_hull_meV_per_atom": 18, "magnetic_order": "none"}, "notes_on_the_results": {"notes": ["Part of Hf 5d lies far down, among the s bands, which pull its lower mark down to −8.5 eV, so that isn't given as a value.", "Part of Sn 5p lies far down, among the s bands, which pull its lower mark down to −7.6 eV, so that isn't given as a value.", "Within 1.5 eV of the Fermi level the density of states, per eV and atom and averaged over about 0.1 eV, is highest (0.68) at the upper end of that range. Within 1.5 eV of the Fermi level it is lowest (0.22) at −0.80 eV.", "The remaining notes are on the crystal's structure and ground state.", "The crystal lies 18 meV per atom above another structure of this formula, one from the Materials Project in space group P6_3/mmc."]}, "run_times": {"this_property": ["Our DFT code, r²SCAN single point with density of states (4 atoms, 12×12×12 k-mesh, 23×23×23 k-mesh for the density of states): 51 s on 16 vCPUs (Intel Xeon)."]}}